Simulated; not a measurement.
{"formula": "CaZn(AsO4)F", "space_group": "C2/c", "property": "band gap under pressure", "method": {"name": "r²SCAN, from cells of slightly less and more volume with the shape and atoms relaxed, at 0 K", "program": "dft", "known_error": "In our tests of r²SCAN on nine mostly stiff crystals without moments, the gap's dE/d ln V was on average 1.0 eV from the measured one and its dE/dP 7 meV per GPa, though a soft crystal's error per GPa can be many times that."}, "notes": ["The remaining notes are on the crystal's structure and ground state.", "The gap in r²SCAN is typically 20 to 30% too narrow, by our tests."], "caution": "Some of these results are doubtful; see the notes after them.", "structure": {"cell": {"a": 6.704, "b": 9.008, "c": 7.139, "beta": 113.96}, "sites": [["Ca", "4e", 0, 0.3359, 0.25], ["Zn", "4a", 0, 0, 0], ["As", "4e", 0, 0.6801, 0.25], ["O", "8f", 0.1165, 0.2155, 0.6241], ["O", "8f", 0.1771, 0.4369, 0.9255], ["F", "4e", 0, 0.0888, 0.25]], "relaxed_in": "r²SCAN", "starting_structure": "a calculated one from the Open Quantum Materials Database"}, "values": {"gap_slope_with_pressure_meV_per_GPa": 35.8, "gap_slope_with_log_volume_eV": -3.29, "least_direct_gap_slope_with_log_volume_eV": -4.16, "hydrostatic_bulk_modulus_GPa": 91.8}, "ground_state": {"method": "r²SCAN", "program": "dft", "energy_above_hull_meV_per_atom": 11, "band_gap_eV": 4.01, "magnetic_order": "none"}, "notes_on_the_results": {"notes": ["With 2% less and more volume (steps of 0.02 in ln V), and the shape and atoms relaxed, the pressure changes by +1.92 and −1.75 GPa, which is a bulk modulus of 91.8 GPa. Each 1% of volume changes a by 0.34%, b by 0.16% and c by 0.52%, and the angles too.", "The r²SCAN gap changes by +65 meV when squeezed and by −66 meV when stretched, so dE/d ln V is −3.29 eV and dE/dP is 35.8 meV per GPa.", "The least direct gap changes by +82 meV when squeezed and by −85 meV when stretched, so its dE/d ln V is −4.16 eV and its dE/dP is 45.4 meV per GPa.", "Its elastic constants didn't settle whether the structure is mechanically stable, and these results are for it with its symmetry kept."]}, "run_times": {"this_property": ["r²SCAN relaxation in a fixed cell, 7 runs (16 atoms, 192 k-points): from 11 s (1 step) to 28 s (5 steps) on 16 vCPUs (AMD EPYC), summing to 2.1 min.", "r²SCAN single point with band energies, 3 runs (16 atoms, 48 k-points): from 7 s to 8 s (both of those: bands at 60 k-points) on 16 vCPUs (AMD EPYC), summing to 23 s.", "Together these used 40 vCPU-minutes."]}}